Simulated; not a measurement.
{"material": "amorphous Al₅₄Mg₄₆ oxynitride with 29% N", "family": "silicate glasses and oxynitrides", "design": {"base": "Al", "second": "Mg", "second_percent": 46, "third": null, "third_percent": 0, "fourth": null, "fourth_percent": 0, "nitrogen": 29}, "nominal_atomic_percent": {"Al": 25.6, "Mg": 21.81, "N": 15.25, "O": 37.34}, "method": "One cell of this glass, which learned potentials quenched from the melt and DFT then relaxed. One cell's values scatter about the glass's. Springs kept the hot anions from pairing. So fast a quench leaves more disorder than a real glass has, and the composition may really crystallise or unmix. VASP then calculated the cells in r²SCAN+rVV10 at one k-point, without spin. A cell counts as relaxed if no force is over 0.15 eV/Å. A learned potential proposes how the ions follow a strain or a field, and directions in which it slides are pinned. That can leave one cell's modulus a fifth too high. The moduli are Voigt's averages, an upper bound. Neighbours are counted within 1.32 times the cation's usual distance to its three nearest anions, and their means are over the cations. The mean bond length averages each kind of bond's median. The formation energy is from the elements' crystals and molecules, whose runs had their own cutoff and k-meshes, with no correction. The electrons' responses are plain r²SCAN's. The spectrum is of independent electrons on a finer mesh, with the empty bands raised by HSE06's shift. Tauc's line is fitted where α is 30,000 to 200,000 per cm, and no gap is given where it ends well below the cells' lowest transitions. The index is at 633 nm, from ε∞ in a finite field, with that spectrum's dispersion.", "check_against_measurements": {"summary": "Against measurements on dense films and bulk glasses of oxides and oxynitrides, this method's mean error, and its root-mean-square error in a change, were: density 1% low and 5% (45 cases); Young's modulus 18% low and 21% (29 cases); index 1% high and 3% (34 cases); dielectric constant κ 3% low and 37% (76 cases); Tauc gap 13% low and 23% (31 cases, and 1 with no value). Over amorphous materials of all sorts, they were 1% high and 2% for 50 bond lengths, and 1% high and 13% for 53 coordination numbers. No formation energy or thermal conductivity was compared.", "properties": {"density": {"bar": "met", "least_change_taken_as_resolved": "12%"}, "Young's modulus": {"bar": "missed, with an error in a change of 21% (23% among films), against a bar of 11% and 64% for predicting no change", "least_change_taken_as_resolved": "26%"}, "refractive index": {"bar": "missed, with an error in a change of 4.1% among films, against a bar of 3.5% and 19% for predicting no change", "least_change_taken_as_resolved": "7%"}, "dielectric constant κ": {"bar": "missed, with an error in a change of 37% (45% among films), against a bar of 15% and 90% for predicting no change", "least_change_taken_as_resolved": "45%"}, "Tauc gap": {"bar": "missed, with an error in a change of 23%, against a bar of 9% and 39% for predicting no change", "least_change_taken_as_resolved": "26%"}, "mean bond length": {"bar": "missed, with an error in a change of 2.7% among films, against a bar of 2% and 22% for predicting no change", "least_change_taken_as_resolved": "4%"}, "mean coordination number": {"bar": "missed, with an error in a change of 13% (15% among films), against a bar of 10% and 69% for predicting no change", "least_change_taken_as_resolved": "17%"}}}, "atoms_in_the_cell": {"Al": 25, "Mg": 22, "N": 15, "O": 37}, "density_g_per_cm3": 2.938, "youngs_modulus_gpa": 153.433, "mean_coordination": 4.255, "mean_bond_length_angstrom": 1.92, "formation_energy_ev_per_atom": -2.472, "static_dielectric_constant": 8.921, "refractive_index": 1.802, "tauc_gap_ev": 3.686, "bulk_modulus_gpa": 109.057, "shear_modulus_gpa": 60.621, "electronic_dielectric_constant": 3.158, "hse06_gap_between_levels_at_gamma_ev": 3.758, "failures": [], "structure_from_the_learned_potential": {"cubic_cell_side_angstrom": 10.436, "positions_angstrom": {"Al": [[9.073, 7.406, 6.893], [8.178, 10.144, 5.862], [1.121, 4.026, 4.592], [2.952, 4.862, 2.362], [9.941, 2.114, 3.053], [2.045, 7.087, 3.487], [1.673, 6.382, 6.396], [0.427, 6.099, 9.136], [8.516, 9.733, 2.636], [5.575, 7.945, 10.153], [5.233, 2.884, 8.599], [4.444, 6.769, 5.105], [3.762, 7.961, 8.066], [2.958, 0.768, 8.262], [3.383, 10.076, 0.854], [5.049, 6.695, 2.674], [7.053, 1.801, 2.678], [4.849, 1.075, 5.979], [2.993, 3.178, 6.638], [3.701, 1.894, 3.337], [7.49, 7.487, 4.463], [7.669, 2.145, 5.556], [2.656, 9.279, 5.838], [9.927, 5.178, 3.146], [5.249, 3.678, 4.427]], "Mg": [[5.146, 9.691, 3.576], [3.406, 5.373, 9.043], [2.546, 7.034, 0.471], [6.272, 0.082, 7.987], [1.144, 8.726, 8.882], [0.132, 8.443, 1.098], [6.101, 0.677, 0.453], [0.26, 2.827, 8.365], [8.111, 4.966, 5.119], [0.872, 0.602, 0.252], [7.833, 6.701, 1.411], [9.646, 3.831, 0.352], [10.424, 8.534, 4.636], [6.686, 3.745, 0.275], [8.838, 0.905, 0.108], [8.08, 5.596, 9.069], [6.487, 7.729, 7.389], [1.443, 10.288, 3.15], [5.964, 4.98, 7.004], [0.654, 1.227, 5.901], [8.456, 8.815, 9.388], [3.283, 2.815, 0.499]], "N": [[2.614, 9.421, 7.692], [1.372, 5.378, 3.298], [3.922, 2.511, 5.133], [10.03, 0.47, 2.157], [3.41, 0.254, 2.583], [4.672, 1.354, 7.806], [4.494, 5.241, 3.764], [5.691, 7.736, 4.056], [1.943, 6.602, 8.203], [1.8, 2.005, 7.414], [6.63, 0.657, 5.891], [6.68, 3.696, 5.58], [2.708, 7.453, 5.201], [7.616, 6.566, 6.174], [8.519, 9.05, 4.393]], "O": [[9.906, 3.676, 2.225], [7.383, 0.086, 9.569], [9.532, 7.132, 8.563], [8.303, 2.12, 3.845], [3.019, 4.84, 0.49], [0.872, 2.285, 4.233], [4.097, 4.047, 7.809], [2.042, 9.008, 0.419], [8.265, 9.01, 7.236], [8.603, 8.481, 1.375], [3.315, 6.95, 2.243], [0.103, 7.158, 5.986], [10.164, 9.698, 9.817], [10.038, 4.567, 8.912], [7.053, 7.325, 9.319], [0.908, 8.301, 2.963], [9.149, 1.253, 6.222], [5.918, 6.917, 1.215], [2.894, 3.091, 2.371], [7.539, 2.159, 1.038], [9.87, 4.454, 4.811], [0.601, 6.655, 0.348], [6.6, 4.106, 8.686], [10.263, 2.125, 10.074], [8.413, 6.203, 3.358], [2.759, 0.996, 10.123], [4.084, 7.114, 9.631], [5.124, 2.574, 10.344], [6.832, 0.058, 2.499], [4.108, 10.07, 5.278], [4.779, 6.675, 6.87], [8.111, 5.034, 0.487], [1.2, 9.987, 5.116], [5.497, 2.495, 3.054], [4.978, 9.489, 0.462], [1.979, 4.593, 6.037], [5.286, 8.879, 8.281]]}}, "structure_relaxed_by_dft": {"cubic_cell_side_angstrom": 10.437, "positions_angstrom": {"Al": [[9.068, 7.398, 6.889], [8.186, 10.15, 5.872], [1.12, 4.028, 4.594], [2.958, 4.858, 2.374], [9.939, 2.115, 3.057], [2.039, 7.091, 3.489], [1.676, 6.387, 6.394], [0.428, 6.095, 9.128], [8.519, 9.735, 2.64], [5.573, 7.949, 10.141], [5.233, 2.889, 8.601], [4.449, 6.776, 5.097], [3.75, 7.95, 8.068], [2.96, 0.765, 8.269], [3.385, 10.069, 0.855], [5.048, 6.701, 2.664], [7.05, 1.805, 2.673], [4.854, 1.083, 5.985], [2.994, 3.185, 6.641], [3.697, 1.891, 3.342], [7.486, 7.491, 4.461], [7.673, 2.146, 5.553], [2.661, 9.283, 5.84], [9.935, 5.176, 3.146], [5.244, 3.679, 4.428]], "Mg": [[5.153, 9.697, 3.575], [3.409, 5.371, 9.051], [2.544, 7.028, 0.48], [6.269, 0.069, 7.989], [1.146, 8.717, 8.893], [0.13, 8.44, 1.101], [6.097, 0.681, 0.448], [0.257, 2.81, 8.366], [8.104, 4.969, 5.1], [0.874, 0.596, 0.259], [7.828, 6.704, 1.402], [9.644, 3.827, 0.353], [10.425, 8.542, 4.643], [6.682, 3.759, 0.288], [8.842, 0.893, 0.104], [8.085, 5.594, 9.069], [6.483, 7.727, 7.387], [1.447, 10.291, 3.155], [5.971, 4.982, 7.002], [0.663, 1.232, 5.904], [8.459, 8.812, 9.375], [3.28, 2.813, 0.504]], "N": [[2.61, 9.42, 7.695], [1.375, 5.38, 3.297], [3.919, 2.515, 5.136], [10.029, 0.465, 2.166], [3.41, 0.255, 2.578], [4.674, 1.353, 7.816], [4.492, 5.244, 3.75], [5.692, 7.741, 4.05], [1.949, 6.613, 8.205], [1.812, 2.004, 7.42], [6.634, 0.658, 5.897], [6.675, 3.694, 5.579], [2.71, 7.461, 5.203], [7.607, 6.567, 6.167], [8.516, 9.054, 4.4]], "O": [[9.91, 3.676, 2.223], [7.381, 0.078, 9.571], [9.526, 7.119, 8.558], [8.301, 2.128, 3.839], [3.023, 4.845, 0.499], [0.87, 2.288, 4.235], [4.103, 4.052, 7.807], [2.038, 9.009, 0.422], [8.265, 9.004, 7.237], [8.604, 8.482, 1.379], [3.314, 6.971, 2.251], [0.104, 7.163, 5.989], [10.16, 9.698, 9.821], [10.041, 4.56, 8.913], [7.056, 7.321, 9.315], [0.902, 8.305, 2.965], [9.158, 1.258, 6.222], [5.915, 6.906, 1.203], [2.893, 3.088, 2.375], [7.539, 2.161, 1.032], [9.868, 4.456, 4.811], [0.599, 6.664, 0.334], [6.607, 4.107, 8.689], [10.267, 2.118, 10.081], [8.416, 6.199, 3.348], [2.763, 0.992, 10.132], [4.079, 7.113, 9.639], [5.121, 2.588, 10.347], [6.837, 0.06, 2.494], [4.111, 10.08, 5.279], [4.777, 6.673, 6.868], [8.116, 5.036, 0.489], [1.205, 9.991, 5.117], [5.494, 2.491, 3.057], [4.981, 9.49, 0.461], [1.981, 4.599, 6.036], [5.282, 8.867, 8.29]]}}, "run_times": ["melt and quench on the learned potential PET-MAD-S 1.6 (with VASP's single points, to correct its pressure), 6 runs (97 to 99 atoms): 6,275 to 10,278 s each on 4 vCPUs (AMD EPYC).", "r²SCAN+rVV10 relaxation in VASP, 6 runs (97 to 99 atoms): 193 to 249 s each on 16 vCPUs (AMD EPYC, Intel Xeon).", "r²SCAN response to a field in VASP, 4 runs (97 to 99 atoms): 439 to 743 s each on 16 vCPUs (AMD EPYC, Intel Xeon).", "r²SCAN+rVV10 force constants in VASP, 4 runs (97 to 99 atoms): 367 to 680 s each on 16 vCPUs (AMD EPYC, Intel Xeon).", "r²SCAN+rVV10 elastic constants in VASP, 6 runs (97 to 99 atoms): 538 to 797 s each on 16 vCPUs (AMD EPYC, Intel Xeon).", "HSE06 levels in VASP, 4 runs (97 to 99 atoms): 114 to 140 s each on 16 vCPUs (AMD EPYC).", "r²SCAN optical spectrum in VASP, 4 runs (97 to 99 atoms): 273 to 536 s each on 16 vCPUs (AMD EPYC, Intel Xeon)."]}